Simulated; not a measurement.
{"formula": "Mg4TiN4", "space_group": "P-1", "property": "point defect", "of": {"defect": "Li on Mg's site", "site": ["Mg", "2i", 0.242, 0.9793, 0.0867]}, "method": {"name": "r²SCAN supercell at one k-point, searched from several starting structures in PBEsol, corrected for its size, and set against HSE06's band edges", "program": "VASP 6.6.1, with our DFT code for the band edges and the permittivity, and pydefect 0.10.1 for the correction", "known_error": "Twenty-four acceptors' levels were 0.26 eV from measured ones on average, and mostly too deep, and localised holes were up to 0.8 eV too deep; formation energies were 0.5 eV off for Schottky and Frenkel pairs, nearly all in halides, and a like calculation of neutral oxygen vacancies was 0.8 eV off."}, "notes": ["Aligned by the mean electrostatic potential, HSE06's valence-band top lies 0.58 eV below r²SCAN's, and its conduction-band bottom 0.01 eV below r²SCAN's, whose gap is 2.22 eV with the supercell's settings. Unless it is said below, a deep level stays put while those edges move, so its depth changes by that edge's shift.", "The remaining notes are on the crystal's structure and ground state.", "The gap in r²SCAN is typically 20 to 30% too narrow, by our tests."], "caution": "Some of these results are doubtful; see the notes after them.", "structure": {"cell": {"a": 5.424, "b": 5.443, "c": 8.218, "alpha": 70.68, "beta": 83.59, "gamma": 68.87}, "sites": [["Mg", "2i", 0.2267, 0.3235, 0.2957], ["Mg", "2i", 0.2366, 0.5549, 0.9259], ["Mg", "2i", 0.242, 0.9793, 0.0867], ["Mg", "2i", 0.2548, 0.7401, 0.5028], ["Ti", "2i", 0.2222, 0.1072, 0.7301], ["N", "2i", 0.0063, 0.9148, 0.696], ["N", "2i", 0.01, 0.309, 0.8792], ["N", "2i", 0.3404, 0.3196, 0.5267], ["N", "2i", 0.4929, 0.8088, 0.8915]], "relaxed_in": "r²SCAN", "starting_structure": "a calculated one from the Materials Project"}, "values": {"host_band_gap_eV": 2.78, "stable_charges": [0, -1], "further_charges_may_be_stable": true, "transition_levels": [{"charges": "0/-1", "above_valence_band_eV": 0.75, "below_conduction_band_eV": 2.03, "kind": "hole localised at the defect"}], "formation_energy_with_fermi_level_at_valence_band_top_eV": {"0": 1.68, "-1": 2.43}, "formation_energy_with_fermi_level_in_mid_gap_eV": 1.04, "growth_for_these_energies": {"favours_the_defect": "most", "chemical_potentials_from_elements_at_0_K_eV": {"Li": -0.5, "Mg": -0.85}, "in_equilibrium_with": ["the phases into which the crystal would decompose, in its place", "N₂ gas at 1000 K and 1 bar", "solid Mg₃N₂ from the Materials Project", "solid MgTiN₂ from the Materials Project", "solid Li₅TiN₃ from the Materials Project"]}, "unpaired_electrons": {"0": 1, "-1": 0}}, "ground_state": {"method": "r²SCAN", "program": "our DFT code", "energy_above_hull_meV_per_atom": 34, "magnetic_order": "none"}, "notes_on_the_results": {"notes": ["Charges from +1 to −1 were calculated, in a supercell of 72 atoms whose images lie 10.2 Å apart. There, at one mean-value k-point, away from Γ, VASP relaxed twelve defect structures with PBEsol, and then, with r²SCAN, the best at each charge that the defect held. A relaxation stops, often at its first step in the second functional, once it is predicted to gain under 4 meV more in the first or 8 meV in the second, and that gain is counted. One that runs out of steps may have up to 50 meV left. The size correction (after Kumagai and Oba) uses a static permittivity of 11.7 to 13.0 by axis. Of three sites it is on the one that is lowest at a charge of −1, by 0.11 and 0.39 eV in PBEsol. Its other charges were started only there, and on another site its levels may differ. Of the four sites that Mg has, only three were calculated.", "At the level (0/−1) the hole is localised on a pair of N that were 2.95 Å apart. Its energy is taken from the orbital that it empties, in the distorted cell with that orbital filled, since r²SCAN would spread it out, and moves with the valence-band top from r²SCAN to HSE06. In our tests holes that spread this far over their neighbours came out 0.2 to 0.3 eV too deep in a cell of the usual size. It isn't known whether the defect can turn positive, since no starting structure put a second hole into the first one's distortion.", "At a charge of −1, it has 5 N at 2.10 to 2.49 Å, where Mg had 5 N at 2.13 to 2.36 Å. At a charge of 0 the defect has the localised hole. It is shared by two N, which close from 2.95 to 2.76 Å and hold 31% and 29% of its orbital.", "These energies put the crystal 34 meV per atom above its competing phases of other formulas, so it is taken as level with them, which narrows the chemical potentials' range or fixes them.", "The following capture's numbers are only for information, and aren't settled, since the carrier is loosely trapped, and in GaN such a one's emission came out 0.8 eV too low. At a charge of 0 the defect can capture an electron from the conduction-band bottom, which frees 2.03 eV. The atoms then move, by 1.1 amu^½ Å in mass-weighted distance, and give 0.56 eV to phonons, so the emission peaks at 1.48 eV. Of that relaxation, 0.20 eV is the correction for the cell's size, mostly for the ions' polarisation beyond it. The motion and its forces are only those within the cell. By the forces that set off that motion, the phonons' mean energy is 69 meV, and so the Huang–Rhys factor is 8.1. That makes the band 0.46 eV wide at half its height in the cold, and 0.49 eV at 300 K. The two states' parabolas cross 0.98 eV up, which is the classical barrier to capture without light. Any error in HSE06's gap passes into these energies.", "By this method a hole also traps itself in the perfect crystal, by 0.30 eV, so no more than the rest of its depth binds it to the defect.", "With the Fermi level at the valence-band top, the formation energy is 2.81 eV at a charge of +1. By these runs that charge is never stable, and in a larger cell the defect may not keep it.", "N₂ is taken as no richer than at 1000 K and 1 bar, and all else is at 0 K. With the Fermi level less than 0.36 eV below the conduction-band bottom its energy is below zero, so it would form until it had pushed the Fermi level back.", "Only the nearest neighbours are listed, so longer bonds may be left out. HSE06 often makes so wide a gap too narrow, by a few tenths of an eV or, in the widest, by over 2 eV, so levels may lie further from one edge or both than is given, and one just inside the true gap may be missed. The edges' error also passes into the formation energies of charged states, and of those with a shallow or localised carrier."]}, "run_times": {"this_property": ["Our DFT code, r²SCAN single point (18 atoms, 60 k-points): 14 s on 4 vCPUs (Intel Xeon 6975P-C).", "Our DFT code, HSE06 single point with band energies (18 atoms, 60 k-points, bands at 1 k-point): 93 s on 16 vCPUs (Intel Xeon).", "Our DFT code, r²SCAN single point with band energies (18 atoms, 120 k-points, bands at 4 k-points): 26 s on 4 vCPUs (Intel Xeon Platinum 8488C).", "Our DFT code, r²SCAN DFPT Γ-point phonons, permittivity and Born charges with their ground state (18 atoms, 75 k-points, further k-points of its own for the field's response): 61 s on 16 vCPUs (AMD EPYC).", "pydefect, finite-size charge corrections, 16 runs: 2 to 4 s each on 4 vCPUs (AMD EPYC), summing to 48 s.", "Its runs, timed or not, include those on the perfect crystal, and any on an element, but not those behind its hull of competing phases."]}}